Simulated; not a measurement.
{"formula": "TiPtSn", "space_group": "F-43m", "property": "relaxed structure and ground state", "method": {"name": "PBE+D3", "program": "dft", "in_general": "The crystal is relaxed with density functional theory in a plane-wave PAW code, using PBE+D3, with spin. That is PBE, a GGA functional, with the D3(BJ) correction for dispersion forces. DFT starts from a learned potential's guess (PET-MAD or PET-OMat) where that lies near the starting structure, and from the starting structure too where the guess goes far. A few collinear magnetic orders are tried wherever a moment survives, and the relaxation keeps the starting symmetry unless such an order lowers it. All this is at 0 K, for perfectly ordered crystals, without zero-point energy, spin–orbit coupling or a Hubbard U."}, "values": {"volume_Å3_per_atom": 19.5, "density_g_per_cm3": 10.27, "formation_energy_eV_per_atom": -0.793, "band_gap_eV": 0.82, "least_direct_gap_eV": 1.52, "magnetic_order": "none"}, "structure": {"cell": {"a": 6.162}, "sites": [["Ti", "4a", 0, 0, 0], ["Pt", "4c", 0.25, 0.25, 0.25], ["Sn", "4b", 0.5, 0.5, 0.5]], "relaxed_in": "PBE+D3", "starting_structure": "a measured one from the Crystallography Open Database", "before_relaxation": {"space_group": "F-43m", "cell": {"a": 6.16}, "sites": [["Ti", "4a", 0, 0, 0], ["Pt", "4c", 0.25, 0.25, 0.25], ["Sn", "4b", 0.5, 0.5, 0.5]]}}, "measured": ["Measured at an unlisted temperature: a = 6.160 Å (Palstra et al., Journal of Magnetism and Magnetic Materials 67, 331, 1987; COD 1522660). The relaxed volume is 0.1% larger."], "notes_on_the_results": {"notes": ["Relaxed TiPtSn: space group F-43m, 3 atoms in the primitive cell, 19.50 Å³ per atom, 10.27 g/cm³", "Neighbours: Ti has 4 Pt at 2.67 Å and 6 Sn at 3.08 Å. Pt has 4 Sn at 2.67 Å and 4 Ti at 2.67 Å. Sn has 4 Pt at 2.67 Å and 6 Ti at 3.08 Å.", "Formation energy: −0.793 eV per atom, from ω-Ti (space group P6/mmm; PBE+D3 puts this form 15 meV per atom lower than hcp Ti), fcc Pt (space group Fm-3m) and white Sn (space group I4_1/amd; PBE+D3 puts this form 49 meV per atom lower than grey Sn).", "Magnetism: no moments survive from a start with parallel spins.", "Band gap (PBE+D3): 0.82 eV, indirect, from Γ to X. The least direct gap is 1.52 eV, at a point near k = (0.29, 0.29, 0). Here k is in the reciprocal axes of the conventional cell."]}, "run_times": {"this_calculation": ["PBE+D3 single point, 3 runs (3 atoms): from 3 s (6×6×6 k-mesh, spin-polarised) to 6 s (9×9×9 k-mesh) on 4 vCPUs (Intel Xeon), summing to 14 s.", "PBE+D3 relaxation (3 atoms, 7×7×7 k-mesh, 4 steps): 4 s on 4 vCPUs (Intel Xeon).", "PBE+D3 single point with band energies, 3 runs (3 atoms, 7×7×7 k-mesh): from 5 s (bands at 12 k-points) to 9 s (bands at 73 k-points) on 4 vCPUs (Intel Xeon), summing to 19 s.", "s-dftd3, D3 dispersion energies at several volumes (3 atoms): 2 s on 4 vCPUs (AMD EPYC).", "Together these used 2.6 vCPU-minutes."]}}